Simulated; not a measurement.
{"formula": "Sn3S2I2", "space_group": "C2/m", "property": "effective masses", "method": {"name": "r²SCAN+rVV10 without spin–orbit coupling or phonons, as the bare bands' conductivity masses, averaged over each edge's carriers at 300 K", "program": "The DFT code and BoltzTraP2 26.3.1", "known_error": "In our tests against HSE06 with spin–orbit coupling, r²SCAN's mean masses were 8% off for the electrons of 12 semiconductors and 13% off for the holes of nine, which were mostly too light."}, "notes": ["A carrier's mass is the harmonic mean over directions.", "The distance to the next band is the least at one k-point, among the states within 0.1 eV of the edge.", "Spin–orbit coupling on its heavy atoms can change the masses markedly.", "Coordinates of k are in the reciprocal axes of the conventional cell."], "caution": "The crystal's structure or ground state is in some doubt; see the notes after the results.", "structure": {"cell": {"a": 16.664, "b": 4.186, "c": 6.667, "beta": 108.44}, "sites": [["Sn", "2a", 0, 0, 0], ["Sn", "4i", 0.2516, 0, 0.7519], ["S", "4i", 0.164, 0, 0.3377], ["I", "4i", 0.4194, 0, 0.227]], "relaxed_in": "r²SCAN+rVV10", "starting_structure": "a calculated one from the Alexandria database"}, "values": {"electron_mass_mₑ": 0.27, "electron_masses_by_direction_mₑ": {"along b": 0.21, "at 22° from c": 0.27, "at 17° from [101]": 0.39}, "electron_density_of_states_mass_mₑ": 0.27, "effective_density_of_conduction_states_at_300_K_per_cm3": 3.6e+18, "conduction_bottom_at": "zone-boundary point k = (1, 0, −0.5)", "distance_to_the_next_conduction_band_eV": 0.82, "hole_mass_mₑ": 0.35, "hole_masses_by_direction_mₑ": {"at 22° from the normal to the ab plane": 0.24, "at 4° from [10−1]": 0.42, "along b": 0.51}, "hole_density_of_states_mass_mₑ": 0.54, "effective_density_of_valence_states_at_300_K_per_cm3": 1e+19, "valence_top_at": "near k = (0.61, 0, 0.11)", "distance_to_the_next_valence_band_eV": 0.53}, "ground_state": {"method": "r²SCAN+rVV10", "program": "dft", "energy_above_hull_meV_per_atom": 62, "magnetic_order": "none"}, "notes_on_the_results": {"notes": ["The remaining notes are on the crystal's structure and ground state.", "At its size, the gap in r²SCAN+rVV10 is typically 20 to 40% too narrow, by our tests, and can be under half the real one."]}, "run_times": {"this_property": ["r²SCAN+rVV10 single point with band energies, 3 runs (7 atoms, 48 k-points): from 9 s (bands at 1 k-point) to 17 s (bands at 41 k-points) on 4 vCPUs (Intel Xeon), summing to 38 s.", "r²SCAN+rVV10 single point with band energies, 4 runs (7 atoms, 48 k-points): from 8 s (bands at 260 k-points) to 16 s (bands at 320 k-points) on 16 vCPUs (Intel Xeon), summing to 52 s.", "BoltzTraP2, band interpolation and Boltzmann transport (7 atoms, 2 bands, 611 irreducible k-points): 22 s on 4 vCPUs (AMD EPYC).", "Together these used 18 vCPU-minutes."]}}